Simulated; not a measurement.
{"formula": "Zr2Ni2Si", "space_group": "C2/c", "property": "Bader charges", "method": {"name": "r²SCAN, with Bader's analysis of the density", "program": "our DFT code", "known_error": "In our tests on over 100 crystals, our DFT code's and VASP's mean charges of an element differed by 0.01 e in the median, and by about 0.3 e at most, in perchlorates, where our DFT code's match a calculation with all the electrons."}, "notes": ["A Bader charge is not an oxidation state: in a salt it's usually smaller, and in an alloy it also counts how the atoms share the space.", "Our own script averages the atoms' charges, and gives any maximum of the density on a bond between two like atoms of a non-metal or metalloid to those atoms.", "Electrons between the atoms, as in an electride, count as an atom's unless the density has a maximum there."], "values": {"mean_charges_e": {"Zr": 1.46, "Ni": -1.14, "Si": -0.64}, "mean_basin_volumes_Å3": {"Zr": 14.3, "Ni": 15.6, "Si": 17.0}}, "structure": {"cell": {"a": 8.777, "b": 5.121, "c": 7.03, "beta": 103.04}, "sites": [["Zr", "8f", 0.1487, 0.1272, 0.1465], ["Ni", "8f", 0.1313, 0.3754, 0.5004], ["Si", "4e", 0, 0.6611, 0.25]], "relaxed_in": "r²SCAN", "starting_structure": "a calculated one from the Alexandria database"}, "ground_state": {"method": "r²SCAN", "program": "our DFT code", "energy_above_hull_meV_per_atom": 67, "magnetic_order": "none"}, "run_times": {"this_property": ["Our DFT code, r²SCAN single point with Bader charges (10 atoms, 588 k-points): 12 s on 16 vCPUs (AMD EPYC)."]}}